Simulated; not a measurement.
{"property": "how strain changes a hop's barrier", "host": "zinc-blende GaP", "formula": "GaP", "defect": "an interstitial Cr", "symbol": "Cr_i", "method": "Plane-wave PAW DFT in our DFT code, in a supercell of 256 sites with one k-point away from Γ, Gaussian smearing of 0.01 eV and no symmetry, at 0 K and without vibrations, dispersion or spin–orbit coupling. The starts are the lowest form and the highest saddle of the lowest path for long-range travel that a search with elastic bands had found in r²SCAN, without strain and with an older build. r²SCAN relaxed the atoms to 0.005 eV/Å without strain, and to 0.01 at each strain of the series. The saddle, to twice those forces, came from a minimum-mode search that tested its curvature and order once but not its ends, and was mostly followed by relaxations across that mode and our own Newton steps along it. HSE06 and PBEsol each moved the atoms again, without strain. Each method has its own lattice and elastic constants, and its cutoff's middle is 570 eV in r²SCAN, 390 eV in HSE06 and 390 eV in PBEsol. Each relaxed cell was searched for lower electronic states, with an open shell's net spin held. A strained one starts from the unstrained structure and magnetic order, so another form may come lower under strain. Dipoles come from the stress less the perfect supercell's, averaged over the defect's own symmetry. Charged formation energies have Kumagai and Oba's correction, with r²SCAN's static permittivity and its slope in the strain. Their dipoles take the band edge's own slope, in place of the program's estimated offset. A barrier is a plain difference of energies.", "known_error": "This kind missed its check against measurements. The main methods missed five measured migration volumes, all small, by 93% of their mean size on average. Only one was in a host with a gap, germanium, where r²SCAN has the right sign but over twice the size. No saddle's anisotropy was checked. A migration volume can depend on the supercell's size, mostly in oxides and Ge. In r²SCAN a larger supercell changed 13 of 77 migration volumes by over 10% and 0.5 Å³, with a median of 19% among those. Ten of them were among the 32 in oxides, and two among the five in Ge.", "definitions": "Strain and stress are positive in tension. The conventional cell's a lies along x and its b in the plane of x and y, and tensors are listed as xx, yy, zz, yz, xz and xy. The elastic dipole is minus the formation energy's slope in the strain, with the atoms' chemical potentials fixed. The relaxation volume is that energy's slope in the pressure, where 1 Å³ is 6.24 meV/GPa. It's the crystal's change of volume at a fixed number of sites. An atom's listed neighbours are only its nearest, and may leave out bonds that are over about a tenth longer. A charged defect's values depend on where its electrons go, and have the Fermi level tied to the valence band's top unless they name the conduction band. Where a strain splits either edge, dipoles and slopes take its mean. The barrier is the saddle's energy over the lowest form's, which needn't lie beside it, and leaves out the defect's formation. The migration dipole is the saddle's less the mean over the lowest form's orientations, and a positive migration volume means that pressure raises the barrier. Under biaxial strain the crystal is a film on the named plane with a free face, and under uniaxial stress a bar along the named direction with free sides, both by linear elasticity. Slopes are for the printed orientation under each equivalent plane or direction. The series takes at each sign the one that lowers the energy most, as if the defect could turn, and does so for the form and the saddle separately, so it gives the easiest copy of this hop, which needn't be enough for long-range travel. The barrier's slopes hold only while a strain splits the lowest form's orientations by less than kT.", "notes": ["This charge needn't be the stable one at a given Fermi level."], "host_crystal": {"space_group": "F-43m", "a_b_c_Å": {"r²SCAN": [5.452, 5.452, 5.452], "HSE06": [5.465, 5.465, 5.465], "PBEsol": [5.438, 5.438, 5.438]}, "volume_per_atom_Å3": {"r²SCAN": 20.26, "HSE06": 20.4, "PBEsol": 20.1}, "bulk_modulus_GPa": {"r²SCAN": 88, "HSE06": 88, "PBEsol": 85}, "elastic_constants_in_r²SCAN_GPa": {"C11": 142, "C12": 61, "C44": 73}, "band_gap_eV": {"r²SCAN": 1.85, "HSE06": 2.27, "PBEsol": 1.46}, "gap_under_pressure_meV_per_GPa": {"r²SCAN": -19.1, "HSE06": -20.1, "PBEsol": -21.1}}, "lowest_form": {"charge": 1, "net_spin_μB": 5, "structure_in_r²SCAN": {"point_group_within_0.04_Å": "-43m", "in_words": "One Cr lies between the sites, with 4 P at 2.43 Å and 6 Ga at 2.81 Å. The largest moments, in μB, are 3.68 on Cr, 0.15 on P, 0.15 on P and 0.15 on P.", "nearest_atoms_Å": ["Cr 0.00 0.00 0.00", "P -1.41 -1.40 1.41", "P 1.41 1.41 1.41", "P 1.41 -1.41 -1.41", "P -1.41 1.41 -1.40", "Ga 0.00 0.00 -2.81", "Ga 0.00 -2.81 0.00", "Ga -2.81 0.00 0.00", "Ga 0.00 0.00 2.81", "Ga 2.81 0.00 0.00", "Ga 0.00 2.81 0.00"]}, "Bader_charges_and_volumes_in_r²SCAN": "Cr +0.82 e and 12.2 Å³; the perfect host's Ga +0.92 e and 14.7 Å³; the perfect host's P -0.92 e and 25.8 Å³", "elastic_dipole_eV": {"r²SCAN": [6.8, 6.8, 6.8, 0.0, 0.0, 0.0], "HSE06": [7.0, 7.0, 7.0, 0.0, 0.0, 0.0], "PBEsol": [5.6, 5.6, 5.6, 0.0, 0.0, 0.0]}, "relaxation_volume_Å3": {"r²SCAN": 12.4, "HSE06": 12.8, "PBEsol": 10.5}, "relaxation_volume_with_the_Fermi_level_at_the_conduction_band_Å3": {"r²SCAN": 9.3, "HSE06": 9.6, "PBEsol": 7.1}}, "saddle": {"charge": 1, "net_spin_μB": 5, "structure_in_r²SCAN": {"point_group_within_0.04_Å": "3m", "in_words": "One Cr lies between the sites, with 3 P at 2.38 Å and 3 Ga at 2.49 Å. The largest moments, in μB, are 3.74 on Cr, 0.16 on P, 0.16 on P and 0.16 on P.", "nearest_atoms_Å": ["Cr 0.00 0.00 0.00", "P -0.69 -2.17 0.69", "P 2.17 0.69 0.69", "P -0.69 0.69 -2.17", "Ga -2.23 -0.79 -0.79", "Ga 0.79 2.23 -0.79", "Ga 0.79 -0.79 2.23"]}, "Bader_charges_and_volumes_in_r²SCAN": "Cr +0.78 e and 12.9 Å³", "elastic_dipole_eV": {"r²SCAN": [9.8, 9.8, 9.8, -1.3, 1.3, 1.3], "HSE06": [9.8, 9.8, 9.8, -1.5, 1.5, 1.5], "PBEsol": [8.7, 8.7, 8.7, -1.1, 1.1, 1.1]}, "relaxation_volume_Å3": {"r²SCAN": 17.9, "HSE06": 17.9, "PBEsol": 16.5}, "relaxation_volume_with_the_Fermi_level_at_the_conduction_band_Å3": {"r²SCAN": 14.9, "HSE06": 14.7, "PBEsol": 13.1}}, "hop": {"largest_moves_between_its_ends": "Cr by (-1.4, 1.4, 1.4) Å", "barrier_eV": {"r²SCAN": 0.74, "HSE06": 0.73, "PBEsol": 0.78}, "migration_dipole_eV": {"r²SCAN": [3.0, 3.0, 3.0, -1.3, 1.3, 1.3], "HSE06": [2.8, 2.8, 2.8, -1.5, 1.5, 1.5], "PBEsol": [3.2, 3.2, 3.2, -1.1, 1.1, 1.1]}, "migration_volume_Å3": {"r²SCAN": 5.6, "HSE06": 5.1, "PBEsol": 6.0}, "slopes_of_the_barrier": {"meV_per_%_of_biaxial_strain": {"(0 0 1), (0 1 0), (1 0 0)": {"r²SCAN": -35, "HSE06": -32, "PBEsol": -35}}, "meV_per_%_of_strain_under_uniaxial_stress": {"[1 1 0], [0 1 -1], [1 0 1]": {"r²SCAN": -31, "HSE06": -31, "PBEsol": -28}, "[1 -1 0], [1 0 -1], [0 1 1]": {"r²SCAN": -3, "HSE06": 0, "PBEsol": -6}}}, "classical_rates_with_an_assumed_prefactor_of_1e13_per_s": {"at_400_°C": {"log10_of_hops_per_s": {"r²SCAN": 7.5, "HSE06": 7.6, "PBEsol": 7.2}, "factor_at_1_GPa_of_pressure": {"r²SCAN": 0.55, "HSE06": 0.58, "PBEsol": 0.53}, "range_of_the_methods_in_decades": 0.4}}}, "agreement_of_the_methods": "Each of the defect's volumes and slopes has 3 methods. Of the 7 that aren't close to zero, they agree on every sign, and their range is a median 12% of the largest size. With r²SCAN in VASP at 600 eV, on the same lattice, elastic constants and k-points, the migration volume is 4.9 Å³ against 5.6, which differs by 3% of the host's volume per atom. Its dipole's components change by up to 0.3 eV and its principal values by 0.4, of at most 4.4.", "series_in_r²SCAN": {"hydrostatic_pressure": {"volume_change_%": [-1.5, 0.0, 1.5], "pressure_GPa": [1.36, 0.0, -1.27], "lowest_form": {"mean_distance_from_Cr_to_its_4_nearest_P_Å": [2.425, 2.434, 2.443]}, "saddle": {"mean_distance_from_Cr_to_its_3_nearest_P_Å": [2.37, 2.38, 2.389]}, "barrier_eV": [0.784, 0.738, 0.693]}, "biaxial_strain_on_(0 0 1)_unless_another_is_named": {"strain_%": [-2.0, -1.0, 0.0, 1.0, 2.0], "stress_GPa": [-3.24, -1.56, 0.0, 1.46, 2.82], "volume_change_per_unit_strain": 1.15, "lowest_form": {"mean_distance_from_Cr_to_its_4_nearest_P_Å": [2.42, 2.427, 2.434, 2.441, 2.448]}, "saddle": {"mean_distance_from_Cr_to_its_3_nearest_P_Å": [2.363, 2.372, 2.38, 2.387, 2.395]}, "barrier_eV": [0.807, 0.773, 0.738, 0.703, 0.667]}, "uniaxial_stress_along_[1 1 0]_unless_another_is_named": {"strain_%": [-1.0, 0.0, 1.0], "stress_GPa": [-1.52, 0.0, 1.45], "volume_change_per_unit_strain": 0.56, "lowest_form": {"mean_distance_from_Cr_to_its_4_nearest_P_Å": [2.43, 2.434, 2.437]}, "saddle": {"direction": ["[1 -1 0]", null, "[1 1 0]"], "mean_distance_from_Cr_to_its_3_nearest_P_Å": [2.378, 2.38, 2.385]}, "barrier_eV": [0.74, 0.738, 0.708]}}, "run_times": ["r²SCAN relaxation and search for lower states of the perfect supercell, in our DFT code (256 atoms): 223 s on 32 vCPUs (AMD EPYC).", "r²SCAN relaxation and search for lower states, in our DFT code (257 atoms): 622 s on 32 vCPUs (AMD EPYC 9755).", "r²SCAN relaxations and searches for lower states under strain of the perfect supercell, in our DFT code, 4 runs (256 atoms): 277 to 584 s each on 32 vCPUs (AMD EPYC).", "r²SCAN relaxations and searches for lower states under strain, in our DFT code (257 atoms): 4,117 s on 32 vCPUs (AMD EPYC 9755).", "r²SCAN saddle search and search for lower states, in our DFT code (257 atoms): 2,914 s on 32 vCPUs (AMD EPYC 9755).", "r²SCAN saddle searches and searches for lower states under strain, in our DFT code (257 atoms): 4,407 s on 32 vCPUs (AMD EPYC 9755).", "HSE06 relaxation and search for lower states of the perfect supercell, in our DFT code (256 atoms): 56 s on one H200.", "HSE06 relaxation and search for lower states, in our DFT code (257 atoms): 61 s on one H100.", "HSE06 saddle search and search for lower states, in our DFT code (257 atoms): 72 s on one H100.", "PBEsol relaxation and search for lower states of the perfect supercell, in our DFT code (256 atoms): 196 s on 16 vCPUs (AMD EPYC).", "PBEsol relaxation and search for lower states, in our DFT code (257 atoms): 470 s on 16 vCPUs (Intel Xeon 6975P-C).", "PBEsol saddle search and search for lower states, in our DFT code (257 atoms): 446 s on 16 vCPUs (Intel Xeon 6975P-C)."]}